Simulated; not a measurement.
{"formula": "Y3ScS6", "space_group": "R-3", "property": "band gap", "method": {"name": "HSE06, without phonons or spin–orbit coupling, but for the values that name the coupling", "program": "dft", "known_error": "In our tests on 150 semiconductors to which it gave 1 to 4 eV, HSE06 missed the measured gap by 0.3 eV on average, and was up to about 1 eV too narrow in ionic ones."}, "notes": ["HSE06's band edges were sought on its k-mesh, at points where the ground state's bands lie at or near their edges, and where its own levels pointed to a narrower gap. So a place that symmetry doesn't fix is usually taken from those bands, and is only rough.", "Coordinates of k are in the reciprocal axes of the conventional cell."], "caution": "The crystal's structure or ground state is in some doubt; see the notes after the results.", "structure": {"cell": {"a": 11.283, "c": 13.362}, "sites": [["Y", "18f", 0.0504, 0.2712, 0.2008], ["Sc", "3a", 0, 0, 0], ["Sc", "3b", 0, 0, 0.5], ["S", "18f", 0.0208, 0.2049, 0.398], ["S", "18f", 0.0309, 0.1912, 0.882]], "relaxed_in": "r²SCAN", "starting_structure": "a calculated one from the Alexandria database"}, "values": {"band_gap_eV": 3.5, "gap_type": "indirect", "valence_top_at": "Γ", "conduction_bottom_at": "near k = (0.55, −0.29, 0.12)", "least_direct_gap_eV": 3.55, "least_direct_gap_at": "Γ", "band_gap_with_spin_orbit_eV": 3.47}, "ground_state": {"method": "r²SCAN", "program": "dft", "energy_above_hull_meV_per_atom": 19, "band_gap_eV": 2.84, "magnetic_order": "none"}, "notes_on_the_results": {"notes": ["The gap with spin–orbit coupling is HSE06's, less the 0.03 eV that the coupling takes from the gap in r²SCAN on this structure.", "The remaining notes are on the crystal's structure and ground state.", "Another structure of this formula, one built by analogy with a form of Er₃ScS₆, in space group P2_1/m, lies 7 meV per atom below the crystal."]}, "run_times": {"this_property": ["HSE06 single point with band energies (20 atoms, 3×3×3 k-mesh, bands at 4 k-points): 32 s on 16 vCPUs (AMD EPYC).", "r²SCAN+SOC single point with band energies (20 atoms, 3×3×3 k-mesh, with a search for the band edges over many further k-points): 12 s on 16 vCPUs (AMD EPYC).", "Together these used 12 vCPU-minutes.", "Of these, the runs added for a study of the band edges with spin–orbit coupling (methods run: r²SCAN+SOC) used 3.2 vCPU-minutes.", "A calculation may also rest on runs that weren't added for it."]}}